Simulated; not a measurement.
{"formula": "Y3Pd2Ga3Ge", "space_group": "P-62m", "property": "relaxed structure and formation energy", "method": {"name": "r²SCAN", "program": "dft", "known_error": "On alloys and other crystals with few anions or none in our tests, it missed measured formation enthalpies by 0.05 eV per atom and volumes by 1.5% on average. Its competing phases and elements may have used any of our builds. Put on one zero, their energies agreed within 0.13 meV per atom in nine of ten, but about one magnetic run in fifty ended in another state."}, "notes": ["A learned potential took the relaxation's first steps, and DFT finished it. No distortion of lower symmetry was looked for, except any that an order of spins or orbitals brings, so the crystal may be unstable against one.", "The hull is built from a list of measured and predicted phases of these elements, in the same method. Most of those were relaxed by a learned potential and then loosely by DFT, which in a few left the potential's cell as it was.", "In our tests the cohesive energies of 22 transition metals missed by 0.4 eV per atom on average, and a compound carries its elements' errors in proportion.", "The states at the Fermi level are averaged over about 0.1 eV.", "Our list of phases has no other structure of this formula, so none was compared."], "structure": {"cell": {"a": 7.415, "c": 3.786}, "sites": [["Y", "3f", 0.3947, 0, 0], ["Pd", "2d", "1/3", "2/3", 0.5], ["Ga", "3g", 0.7297, 0, 0.5], ["Ge", "1a", 0, 0, 0]], "relaxed_in": "r²SCAN", "before_relaxation": {"source": "a calculated one from the Open Quantum Materials Database", "space_group": "P-62m", "cell": {"a": 7.463, "c": 3.793}, "sites": [["Y", "3f", 0.395, 0, 0], ["Pd", "2d", "1/3", "2/3", 0.5], ["Ga", "3g", 0.7293, 0, 0.5], ["Ge", "1a", 0, 0, 0]]}}, "values": {"formation_energy_eV_per_atom": -0.817, "energy_above_hull_meV_per_atom": 107, "cohesive_energy_eV_per_atom": 4.48, "band_gap_eV": 0.0, "states_at_fermi_level_per_eV_per_atom": 0.31, "unenhanced_sommerfeld_coefficient_mJ_per_K2_per_mol_of_atoms": 0.72, "density_g_per_cm3": 7.01, "volume_Å3_per_atom": 20.03, "magnetic_order": "none", "dimensions_of_bonding": 3, "is_polar": false, "nearest_neighbours_Å": {"Pd–Ga": 2.74, "Ga–Ge": 2.76, "Y–Ge": 2.93}, "neighbours": {"Y": "1 Ge at 2.93 Å, 4 Pd at 2.96 Å and 6 Ga (2 at 3.12 and 4 at 3.21 Å)", "Pd": "3 Ga at 2.74 Å and 6 Y at 2.96 Å", "Ga": "2 Pd at 2.74 Å, 2 Ge at 2.76 Å and 6 Y (2 at 3.12 and 4 at 3.21 Å)", "Ge": "6 Ga at 2.76 Å and 3 Y at 2.93 Å"}, "shortest_distances_of_other_pairs_Å": {"Ga–Ga": 3.47, "Y–Y": 3.79, "Pd–Pd": 3.79, "Ge–Ge": 3.79}, "lowest_mixture_of_other_formulas": [{"formula": "YGa2", "space_group": "P6/mmm", "share_of_atoms": 0.333, "formation_energy_eV_per_atom": -0.773, "structure_is_from": "the Materials Project"}, {"formula": "YPdGa", "space_group": "Pnma", "share_of_atoms": 0.333, "formation_energy_eV_per_atom": -0.944, "structure_is_from": "the Materials Project"}, {"formula": "YPdGe", "space_group": "Pmmn", "share_of_atoms": 0.333, "formation_energy_eV_per_atom": -1.053, "structure_is_by_analogy": true}], "energy_above_that_mixture_meV_per_atom": 107}, "notes_on_the_results": {"notes": ["The formation energy is relative to hcp Y (ferromagnetic in r²SCAN, unlike the real metal; the moments lower that metal by about 40 meV per Y atom), fcc Pd (ferromagnetic in r²SCAN, unlike the real metal; the moments lower that metal by about 10 meV per Pd atom), α-Ga and diamond Ge.", "No lower state came from starting with parallel spins."]}, "run_times": {"relaxation_and_ground_state": ["The learned potential PET-MAD, first guess at the structure, which DFT may not use (9 atoms): 12 s on 4 vCPUs (AMD EPYC).", "r²SCAN single point, 5 runs (9 atoms): from 10 s (225 k-points, light settings) to 22 s (637 k-points) on 4 vCPUs (Intel Xeon), summing to 84 s.", "r²SCAN relaxation (9 atoms, 250 k-points, 4 steps): 20 s on 4 vCPUs (Intel Xeon).", "r²SCAN relaxation (9 atoms, 637 k-points, 5 steps): 21 s on 16 vCPUs (Intel Xeon).", "r²SCAN single point with band energies (9 atoms, 297 k-points, bands at 128 k-points): 10 s on 16 vCPUs (AMD EPYC).", "Together these used 16 vCPU-minutes."]}}